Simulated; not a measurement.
{"material": "Ag(111) on In₂O₃(0001) (corundum structure)", "family": "metal films on oxides and halides", "design": {"metal": "Ag(111)", "substrate": "rh-In2O3(0001)"}, "interface": "Ag(111) on In₂O₃(0001) (corundum structure)", "metal_structure": "fcc", "model": "A clean film on a clean face, at 0 K. It is strained to a common cell with at least six of its atoms to a layer, and never to a smaller one or a multiple of that, even where the two lattices match, so it usually meets the face at many different sites. The work of adhesion is the work to part them, or twice the metal's surface energy if that is less. The contact angle follows from it by the Young–Dupré equation.", "method": "r²SCAN+rVV10 with PAW at 450 eV, in the DFT code. The learned potential PET-MAD searched for the face's reconstruction and the film's placing, and DFT relaxed the lowest that it found, with the ceramic's lower half held and the film's outer layers rigid. There is no dipole correction. Each material's crystal and surface energy, and an insulator's band edges, were calculated once beforehand, and aren't among this design's timed runs.", "check_against_measurements": {"summary": "The work of adhesion was compared with published wetting, mostly read at second hand (Harding 1970, Ogino 1973, Li 1992, Gladkikh 2015, and others). Nearly all is of liquid drops, whose works were divided by 0.78, the median ratio of the liquids' measured tensions to the calculated surface energies. On 46 pairs, changes were 0.73 J/m² off, against 0.84 for predicting none, but changes of substrate alone were no better than predicting none, and Fe, Co and Ni on silica came out about 1 J/m² too low. So the least change is supported only for a change of metal. A single contact angle, fitted to all pairs, does better, at 0.60. Pairs that reacted in the laboratory were left out, though some are allowed here, such as Ti on MgO. The angle was not scored, and the height and the barrier are unchecked. Three pairs that were found later, on Y₂O₃ and BaTiO₃, were missed by 0.4 to 0.6 J/m², and leave those figures nearly as they are. Only 16 of the listed crystals were compared, so the rest are unchecked, as are films of Sb, Bi and compounds.", "properties": {"work of adhesion": {"bar": "missed, with an error in a change of 0.73 J/m² where at most 0.45 was allowed, and 73% of signs right where 80% were needed", "least_change_taken_as_resolved": "0.8 J/m²"}}, "failed": {"a work of adhesion's change between two substrates": "an error in a change of 0.68 J/m², against a bar of 0.45 and 0.60 for predicting no change"}}, "warnings": ["A barrier below about 1 eV may be no barrier at all, since r²SCAN's Fermi level stops near its own conduction edge, which lies up to 0.8 eV below HSE06's."], "work_of_adhesion_J_per_m2": 1.18, "work_to_part_J_per_m2": 1.18, "work_to_part_before_sides_relax_J_per_m2": 1.57, "work_to_part_by_PET_MAD_J_per_m2": 0.8, "given_back_as_sides_relax_J_per_m2": {"film": 0.21, "ceramic": 0.18}, "contact_angle_degrees": 93, "metal_surface_energy_J_per_m2": 1.24, "ceramic_surface_energy_mean_of_both_faces_J_per_m2": 1.58, "first_layer_above_highest_ceramic_atom_angstrom": 2.1, "first_layer_to_nearest_ceramic_atom": {"Ag–In": {"least_angstrom": 2.63, "mean_angstrom": 3.02, "film_atoms": 18, "film_atoms_near_the_least": 9, "near_means_within_angstrom": 0.35}, "Ag–O": {"least_angstrom": 2.45, "mean_angstrom": 2.84, "film_atoms": 18, "film_atoms_near_the_least": 9, "near_means_within_angstrom": 0.35}}, "in_the_top_angstrom_of_a_cell_of_the_bare_face": "1 In and 3 O", "area_angstrom2": 130.9, "film_principal_strains": [0.0685, -0.0539], "angle_as_laid_between_film_shortest_in_plane_bond_and_face_shortest_repeat_degrees": 0.0, "k_mesh": [5, 1, 1], "electron_barrier_with_HSE06_edges_eV": 0.2, "ceramic_HSE06_gap_on_its_mesh_eV": 2.8, "barrier_range_over_the_middle_atoms_eV": 0.32, "barrier_definition": "The bulk's HSE06 conduction edge, lined up on the electrostatic potential at the slab's middle atoms, less the slab's r²SCAN+rVV10 Fermi level. The range is the span of those atoms' line-ups. That span is between single sites of a thin, relaxed slab, and isn't the mean's error. In 173 test designs the innermost atoms alone moved the mean by at most about 0.25 eV.", "bulk_HSE06_and_r2SCAN_edges_seconds_on_16_CPUs": 55, "structure_relaxed_by_PET_MAD": {"cell_angstrom": [[5.497, 0.0, 0.0], [2.749, 23.804, 0.0], [0.0, 0.0, 28.3]], "elements": ["In", "In", "In", "In", "In", "O", "O", "O", "O", "O", "O", "O", "O", "O", "O", "O", "O", "O", "O", "O", "In", "In", "In", "In", "In", "In", "In", "In", "In", "In", "O", "O", "O", "O", "O", "O", "O", "O", "O", "O", "O", "O", "O", "O", "O", "In", "In", "In", "In", "In", "In", "In", "In", "In", "In", "O", "O", "O", "O", "O", "O", "O", "O", "O", "O", "O", "O", "O", "O", "O", "In", "In", "In", "In", "In", "In", "In", "In", "In", "In", "O", "O", "O", "O", "O", "O", "O", "O", "O", "O", "O", "O", "O", "O", "O", "In", "In", "In", "In", "In", "Ag", "Ag", "Ag", "Ag", "Ag", "Ag", "Ag", "Ag", "Ag", "Ag", "Ag", "Ag", "Ag", "Ag", "Ag", "Ag", "Ag", "Ag", "Ag", "Ag", "Ag", "Ag", "Ag", "Ag", "Ag", "Ag", "Ag", "Ag", "Ag", "Ag", "Ag", "Ag", "Ag", "Ag", "Ag", "Ag", "Ag", "Ag", "Ag", "Ag", "Ag", "Ag", "Ag", "Ag", "Ag", "Ag", "Ag", "Ag", "Ag", "Ag", "Ag", "Ag", "Ag", "Ag", "Ag", "Ag", "Ag", "Ag", "Ag", "Ag", "Ag", "Ag", "Ag", "Ag", "Ag", "Ag", "Ag", "Ag", "Ag", "Ag", "Ag", "Ag"], "positions_angstrom": [[5.496, 15.871, 5.5], [2.747, 20.632, 5.5], [2.747, 1.589, 5.5], [5.496, 6.35, 5.5], [2.747, 11.11, 5.5], [3.518, 15.975, 5.641], [6.266, 20.736, 5.641], [0.769, 1.693, 5.641], [3.518, 6.454, 5.641], [6.266, 11.215, 5.641], [3.646, 18.866, 5.643], [6.395, 23.626, 5.643], [0.897, 4.583, 5.643], [3.646, 9.344, 5.643], [6.395, 14.105, 5.643], [6.577, 17.53, 5.644], [3.828, 22.291, 5.644], [3.828, 3.248, 5.644], [1.08, 8.009, 5.644], [3.828, 12.77, 5.644], [2.748, 14.283, 6.588], [5.497, 19.044, 6.588], [5.497, 0.001, 6.588], [2.748, 4.762, 6.588], [5.497, 9.523, 6.588], [2.748, 17.457, 7.047], [5.497, 22.218, 7.047], [5.497, 3.174, 7.047], [2.748, 7.935, 7.047], [5.497, 12.696, 7.047], [1.915, 15.723, 8.082], [4.664, 20.484, 8.082], [4.664, 1.441, 8.082], [1.915, 6.201, 8.082], [4.664, 10.962, 8.082], [4.667, 17.598, 8.079], [7.415, 22.359, 8.079], [1.918, 3.316, 8.079], [4.667, 8.077, 8.079], [1.918, 12.838, 8.079], [7.161, 19.046, 8.082], [1.664, 0.003, 8.082], [4.413, 4.764, 8.082], [1.664, 9.524, 8.082], [4.413, 14.285, 8.082], [5.497, 15.869, 8.978], [2.749, 20.63, 8.978], [2.749, 1.587, 8.978], [5.497, 6.348, 8.978], [2.749, 11.108, 8.978], [2.751, 14.284, 9.621], [5.502, 19.045, 9.621], [-0.0, -0.003, 9.621], [2.74, 4.76, 9.619], [5.491, 9.519, 9.622], [6.335, 14.427, 10.562], [3.596, 19.192, 10.568], [3.584, 0.156, 10.554], [0.818, 4.914, 10.54], [3.569, 9.672, 10.548], [6.347, 17.323, 10.57], [3.593, 22.067, 10.54], [3.562, 3.024, 10.546], [6.324, 7.79, 10.555], [3.583, 12.561, 10.572], [3.838, 15.867, 10.568], [6.591, 20.625, 10.561], [1.082, 1.582, 10.544], [3.819, 6.344, 10.551], [6.571, 11.103, 10.564], [2.775, 17.469, 11.58], [5.514, 22.229, 11.541], [5.483, 3.168, 11.506], [2.734, 7.924, 11.552], [5.501, 12.69, 11.575], [5.517, 15.872, 12.012], [2.766, 20.659, 12.016], [2.726, 1.591, 12.03], [5.473, 6.343, 12.015], [2.743, 11.098, 12.013], [7.552, 18.966, 13.05], [4.724, 23.682, 12.998], [4.712, 4.634, 12.983], [1.99, 9.408, 13.027], [4.775, 14.191, 13.046], [7.358, 16.066, 13.027], [4.621, 20.824, 13.011], [4.575, 1.787, 13.007], [1.805, 6.521, 13.027], [4.572, 11.298, 13.034], [4.443, 17.355, 13.036], [7.168, 22.141, 13.018], [1.618, 3.103, 12.984], [4.387, 7.861, 12.97], [1.661, 12.59, 13.017], [2.76, 14.262, 13.416], [5.538, 19.033, 13.418], [2.739, 23.819, 13.485], [2.729, 4.748, 13.462], [5.486, 9.511, 13.441], [6.767, 6.268, 15.494], [4.026, 6.114, 15.839], [2.758, 8.875, 15.29], [5.492, 8.79, 16.028], [4.216, 11.506, 15.476], [2.941, 14.104, 16.058], [6.964, 11.548, 15.687], [5.662, 14.157, 15.36], [4.429, 16.819, 15.659], [3.171, 19.411, 15.386], [7.181, 16.736, 15.405], [5.963, 19.421, 16.029], [4.85, 22.03, 15.143], [3.674, 24.672, 15.965], [7.574, 22.053, 15.787], [6.399, 24.727, 15.586], [2.511, 3.514, 15.938], [5.303, 3.428, 15.027], [6.103, 4.708, 17.796], [3.358, 4.798, 18.217], [2.208, 7.498, 17.876], [4.962, 7.303, 18.214], [3.713, 10.018, 17.921], [2.471, 12.584, 18.207], [6.475, 10.123, 18.173], [5.212, 12.748, 17.88], [4.012, 15.399, 18.172], [2.698, 17.989, 17.858], [6.733, 15.327, 17.95], [5.45, 17.89, 18.184], [4.244, 20.656, 17.874], [2.967, 23.243, 18.196], [7.032, 20.638, 18.2], [5.707, 23.187, 17.848], [4.668, 25.873, 18.216], [7.406, 26.023, 17.896], [0.44, 3.105, 20.447], [3.189, 3.105, 20.447], [1.967, 5.75, 20.447], [4.716, 5.75, 20.447], [3.494, 8.395, 20.447], [2.272, 11.04, 20.447], [6.243, 8.395, 20.447], [5.021, 11.04, 20.447], [3.8, 13.685, 20.447], [2.578, 16.33, 20.447], [6.548, 13.685, 20.447], [5.327, 16.33, 20.447], [4.105, 18.974, 20.447], [2.883, 21.619, 20.447], [6.854, 18.974, 20.447], [5.632, 21.619, 20.447], [4.41, 24.264, 20.447], [7.159, 24.264, 20.447], [6.141, 6.632, 22.8], [3.392, 6.632, 22.8], [2.171, 9.277, 22.8], [4.919, 9.277, 22.8], [3.698, 11.922, 22.8], [2.476, 14.566, 22.8], [6.446, 11.922, 22.8], [5.225, 14.566, 22.8], [4.003, 17.211, 22.8], [2.782, 19.856, 22.8], [6.752, 17.211, 22.8], [5.53, 19.856, 22.8], [4.308, 22.501, 22.8], [3.087, 25.146, 22.8], [7.057, 22.501, 22.8], [5.836, 25.146, 22.8], [1.865, 3.987, 22.8], [4.614, 3.987, 22.8]]}, "structure_relaxed_by_DFT": {"cell_angstrom": [[5.497, 0.0, 0.0], [2.749, 23.804, 0.0], [0.0, 0.0, 28.3]], "elements": ["In", "In", "In", "In", "In", "O", "O", "O", "O", "O", "O", "O", "O", "O", "O", "O", "O", "O", "O", "O", "In", "In", "In", "In", "In", "In", "In", "In", "In", "In", "O", "O", "O", "O", "O", "O", "O", "O", "O", "O", "O", "O", "O", "O", "O", "In", "In", "In", "In", "In", "In", "In", "In", "In", "In", "O", "O", "O", "O", "O", "O", "O", "O", "O", "O", "O", "O", "O", "O", "O", "In", "In", "In", "In", "In", "In", "In", "In", "In", "In", "O", "O", "O", "O", "O", "O", "O", "O", "O", "O", "O", "O", "O", "O", "O", "In", "In", "In", "In", "In", "Ag", "Ag", "Ag", "Ag", "Ag", "Ag", "Ag", "Ag", "Ag", "Ag", "Ag", "Ag", "Ag", "Ag", "Ag", "Ag", "Ag", "Ag", "Ag", "Ag", "Ag", "Ag", "Ag", "Ag", "Ag", "Ag", "Ag", "Ag", "Ag", "Ag", "Ag", "Ag", "Ag", "Ag", "Ag", "Ag", "Ag", "Ag", "Ag", "Ag", "Ag", "Ag", "Ag", "Ag", "Ag", "Ag", "Ag", "Ag", "Ag", "Ag", "Ag", "Ag", "Ag", "Ag", "Ag", "Ag", "Ag", "Ag", "Ag", "Ag", "Ag", "Ag", "Ag", "Ag", "Ag", "Ag", "Ag", "Ag", "Ag", "Ag", "Ag", "Ag"], "positions_angstrom": [[5.496, 15.871, 5.5], [2.747, 20.632, 5.5], [2.747, 1.589, 5.5], [5.496, 6.35, 5.5], [2.747, 11.11, 5.5], [3.518, 15.975, 5.641], [6.266, 20.736, 5.641], [0.769, 1.693, 5.641], [3.518, 6.454, 5.641], [6.266, 11.215, 5.641], [3.646, 18.866, 5.643], [6.395, 23.626, 5.643], [0.897, 4.583, 5.643], [3.646, 9.344, 5.643], [6.395, 14.105, 5.643], [6.577, 17.53, 5.644], [3.828, 22.291, 5.644], [3.828, 3.248, 5.644], [1.08, 8.009, 5.644], [3.828, 12.77, 5.644], [2.748, 14.283, 6.588], [5.497, 19.044, 6.588], [5.497, 0.001, 6.588], [2.748, 4.762, 6.588], [5.497, 9.523, 6.588], [2.748, 17.457, 7.047], [5.497, 22.218, 7.047], [5.497, 3.174, 7.047], [2.748, 7.935, 7.047], [5.497, 12.696, 7.047], [1.915, 15.723, 8.082], [4.664, 20.484, 8.082], [4.664, 1.441, 8.082], [1.915, 6.201, 8.082], [4.664, 10.962, 8.082], [4.667, 17.598, 8.079], [7.415, 22.359, 8.079], [1.918, 3.316, 8.079], [4.667, 8.077, 8.079], [1.918, 12.838, 8.079], [7.161, 19.046, 8.082], [1.664, 0.003, 8.082], [4.413, 4.764, 8.082], [1.664, 9.524, 8.082], [4.413, 14.285, 8.082], [5.497, 15.869, 8.978], [2.749, 20.63, 8.978], [2.749, 1.587, 8.978], [5.497, 6.348, 8.978], [2.749, 11.108, 8.978], [2.752, 14.282, 9.632], [5.503, 19.044, 9.632], [0.001, -0.001, 9.635], [2.743, 4.759, 9.634], [5.493, 9.516, 9.634], [6.335, 14.423, 10.547], [3.594, 19.186, 10.549], [3.581, 0.155, 10.534], [0.816, 4.912, 10.516], [3.567, 9.669, 10.528], [6.351, 17.317, 10.549], [3.599, 22.061, 10.515], [3.574, 3.019, 10.523], [6.333, 7.788, 10.533], [3.588, 12.559, 10.554], [3.838, 15.87, 10.55], [6.592, 20.627, 10.541], [1.087, 1.586, 10.526], [3.826, 6.349, 10.53], [6.575, 11.108, 10.544], [2.774, 17.469, 11.581], [5.513, 22.232, 11.537], [5.49, 3.17, 11.507], [2.74, 7.922, 11.553], [5.503, 12.688, 11.578], [5.518, 15.871, 12.003], [2.769, 20.658, 12.007], [2.734, 1.596, 12.026], [5.482, 6.343, 12.007], [2.746, 11.093, 12.004], [7.553, 18.965, 13.029], [4.719, 23.685, 12.97], [4.719, 4.634, 12.963], [1.994, 9.405, 13.008], [4.778, 14.188, 13.026], [7.357, 16.069, 13.01], [4.626, 20.825, 12.989], [4.59, 1.79, 12.988], [1.819, 6.524, 12.996], [4.575, 11.299, 13.01], [4.445, 17.354, 13.016], [7.173, 22.152, 12.972], [1.636, 3.123, 12.948], [4.402, 7.866, 12.947], [1.668, 12.584, 13.005], [2.762, 14.264, 13.404], [5.54, 19.034, 13.424], [2.74, 23.819, 13.502], [2.741, 4.76, 13.496], [5.49, 9.516, 13.459], [6.763, 6.252, 15.516], [4.018, 6.137, 15.762], [2.749, 8.867, 15.272], [5.484, 8.772, 15.999], [4.207, 11.494, 15.484], [2.94, 14.11, 16.021], [6.951, 11.541, 15.626], [5.662, 14.154, 15.345], [4.434, 16.819, 15.611], [3.182, 19.401, 15.38], [7.184, 16.734, 15.4], [5.973, 19.436, 16.0], [4.847, 22.026, 15.14], [3.705, 24.684, 15.92], [7.573, 22.033, 15.744], [6.433, 24.713, 15.619], [2.513, 3.493, 15.902], [5.3, 3.428, 15.031], [6.114, 4.695, 17.808], [3.369, 4.806, 18.131], [2.181, 7.495, 17.882], [4.934, 7.291, 18.138], [3.703, 10.002, 17.894], [2.449, 12.575, 18.124], [6.465, 10.134, 18.095], [5.191, 12.754, 17.87], [4.016, 15.412, 18.091], [2.692, 17.992, 17.853], [6.738, 15.319, 17.92], [5.446, 17.886, 18.11], [4.255, 20.644, 17.866], [2.954, 23.245, 18.115], [7.045, 20.645, 18.127], [5.69, 23.171, 17.856], [4.687, 25.867, 18.143], [7.423, 26.021, 17.898], [0.432, 3.112, 20.348], [3.181, 3.112, 20.348], [1.959, 5.756, 20.348], [4.708, 5.756, 20.348], [3.486, 8.401, 20.348], [2.264, 11.046, 20.348], [6.235, 8.401, 20.348], [5.013, 11.046, 20.348], [3.792, 13.691, 20.348], [2.57, 16.336, 20.348], [6.54, 13.691, 20.348], [5.318, 16.336, 20.348], [4.097, 18.981, 20.348], [2.875, 21.626, 20.348], [6.846, 18.981, 20.348], [5.624, 21.626, 20.348], [4.402, 24.271, 20.348], [7.151, 24.271, 20.348], [6.133, 6.638, 22.701], [3.384, 6.638, 22.701], [2.163, 9.283, 22.701], [4.911, 9.283, 22.701], [3.69, 11.928, 22.701], [2.468, 14.573, 22.701], [6.438, 11.928, 22.701], [5.217, 14.573, 22.701], [3.995, 17.218, 22.701], [2.773, 19.862, 22.701], [6.744, 17.218, 22.701], [5.522, 19.862, 22.701], [4.3, 22.507, 22.701], [3.079, 25.152, 22.701], [7.049, 22.507, 22.701], [5.827, 25.152, 22.701], [1.857, 3.993, 22.701], [4.606, 3.993, 22.701]]}, "notes_on_the_results": {"warnings": ["The ceramic's top, from which the height is taken, is at its highest In, and 0.43 Å above the bare face's. Of the atoms in its outer 1 Å, 5 of 5 In have risen by 0.34 to 0.43 Å. The rest have kept their heights within 0.1 Å."]}, "run_times": ["search of a film's placings with PET-MAD (172 atoms): 200 s on 16 vCPUs (AMD EPYC).", "r²SCAN+rVV10 relaxation of a slab, 5 runs (72 to 172 atoms): 118 to 587 s each on 16 vCPUs (AMD EPYC, Intel Xeon).", "r²SCAN+rVV10 levels of a slab (172 atoms): 126 s on 16 vCPUs (AMD EPYC)."]}